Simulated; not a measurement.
{"formula": "SiC", "space_group": "P3m1", "property": "quasiparticle band gap", "method": {"name": "G₀W₀ from r²SCAN, without phonons or spin–orbit coupling", "program": "dft", "known_error": "In our tests on 44 semiconductors without heavy atoms, none an oxide, G₀W₀ from r²SCAN missed the measured band gap by 0.15 eV on average, and was more often too wide."}, "notes": ["Those differ slightly, which adds to the error of any difference between the runs, and can by itself fail a check.", "Excitons absorb light below this gap: by some tens of meV in a covalent semiconductor, by up to several tenths of an eV in an oxide, and by 1 to 4 eV where molecular ions or separate groups, such as NO₂⁻ or VO₄³⁻, hold them.", "The DFT code gives the quasiparticle levels, and our own scripts extrapolate them in plane waves and k-points and interpolate them onto a denser mesh of k-points."], "values": {"band_gap_eV": 3.24, "gap_type": "indirect", "valence_top_at": "Γ", "conduction_bottom_at": "M", "least_direct_gap_eV": 4.48, "least_direct_gap_at": "L", "numerical_error_eV": 0.07, "quasiparticle_weight_at_valence_top": 0.8, "quasiparticle_weight_at_conduction_bottom": 0.83, "gap_between_the_same_states_in_r²SCAN_eV": 2.34, "gap_between_the_same_states_with_bare_exchange_eV": 8.9}, "measured": ["Measured on SiC (phase not stated): band gap 2.86 eV (298 K, one of two polymorphs).", "Measured on SiC (2H, P63mc): band gap 3.33 eV.", "Measured on SiC (8-layer polytype, P63mc): band gap 2.8 eV (optical).", "Measured on SiC (3C, F-43m): smallest direct gap 6.0 eV (298 K).", "Measured on SiC (cubic, F-43m): smallest direct gap 6.0 eV (300 K)."], "structure": {"cell": {"a": 3.078, "c": 47.85}, "sites": [["Si", "1a", 0, 0, 0], ["Si", "1a", 0, 0, 0.1053], ["Si", "1a", 0, 0, 0.2106], ["Si", "1a", 0, 0, 0.3159], ["Si", "1a", 0, 0, 0.5264], ["Si", "1a", 0, 0, 0.6842], ["Si", "1a", 0, 0, 0.8947], ["Si", "1b", "1/3", "2/3", 0.0527], ["Si", "1b", "1/3", "2/3", 0.2632], ["Si", "1b", "1/3", "2/3", 0.4211], ["Si", "1b", "1/3", "2/3", 0.6316], ["Si", "1b", "1/3", "2/3", 0.7368], ["Si", "1b", "1/3", "2/3", 0.8421], ["Si", "1c", "2/3", "1/3", 0.1579], ["Si", "1c", "2/3", "1/3", 0.3684], ["Si", "1c", "2/3", "1/3", 0.4737], ["Si", "1c", "2/3", "1/3", 0.579], ["Si", "1c", "2/3", "1/3", 0.7895], ["Si", "1c", "2/3", "1/3", 0.9474], ["C", "1a", 0, 0, 0.0395], ["C", "1a", 0, 0, 0.1447], ["C", "1a", 0, 0, 0.25], ["C", "1a", 0, 0, 0.3553], ["C", "1a", 0, 0, 0.5659], ["C", "1a", 0, 0, 0.7238], ["C", "1a", 0, 0, 0.9342], ["C", "1b", "1/3", "2/3", 0.0922], ["C", "1b", "1/3", "2/3", 0.3028], ["C", "1b", "1/3", "2/3", 0.4607], ["C", "1b", "1/3", "2/3", 0.671], ["C", "1b", "1/3", "2/3", 0.7763], ["C", "1b", "1/3", "2/3", 0.8816], ["C", "1c", "2/3", "1/3", 0.1975], ["C", "1c", "2/3", "1/3", 0.4079], ["C", "1c", "2/3", "1/3", 0.5132], ["C", "1c", "2/3", "1/3", 0.6185], ["C", "1c", "2/3", "1/3", 0.8291], ["C", "1c", "2/3", "1/3", 0.987]], "relaxed_in": "r²SCAN", "starting_structure": "a measured one from the Crystallography Open Database"}, "ground_state": {"method": "r²SCAN", "program": "dft", "energy_above_hull_meV_per_atom": 0, "band_gap_eV": 2.34, "magnetic_order": "none"}, "notes_on_the_results": {"notes": ["On 72 k-points, with the screening and the empty bands cut off at 100 eV, G₀W₀'s gap is an unconverged 2.85 eV. Extrapolating the mesh, from 25 and 72 points, changes that by 0.00 eV. Extrapolating the basis, by runs with harder PAW files and cutoffs of up to 260 eV on a coarser mesh, and by a remainder that is fitted to higher cutoffs in small cells, changes it by +0.38 eV. The numerical error is about ±0.07 eV, mostly from the basis."]}, "run_times": {"this_property": ["G₀W₀@r²SCAN quasiparticle energies with their ground state, 2 runs (38 atoms, 968 bands, 100 eV screening cutoff): 43 s (16 k-points) and 1.9 min (25 k-points) on 16 vCPUs (AMD EPYC).", "G₀W₀@r²SCAN quasiparticle energies with their ground state (38 atoms, 72 k-points, 968 bands, 100 eV screening cutoff): 4.3 min on 60 vCPUs (Intel Xeon).", "G₀W₀@r²SCAN quasiparticle energies with their ground state (38 atoms, 4 k-points, 968 bands, 100 eV screening cutoff): 22 s on 4 vCPUs (AMD EPYC).", "G₀W₀@r²SCAN quasiparticle energies with their ground state (38 atoms, 4 k-points, 1,035 bands, 105 eV screening cutoff): 2.7 min on 4 vCPUs (AMD EPYC).", "G₀W₀@r²SCAN quasiparticle energies with their ground state (38 atoms, 4 k-points, 1,966 bands, 165 eV screening cutoff): 5.7 min on 16 vCPUs (Intel Xeon).", "G₀W₀@r²SCAN quasiparticle energies with their ground state (38 atoms, 4 k-points, 3,814 bands, 260 eV screening cutoff): 8.9 min on 60 vCPUs (AMD EPYC).", "r²SCAN single point with band energies, 2 runs (38 atoms, 64 k-points): 14 s (bands at 6 k-points) and 17 s (bands at 10 k-points) on 4 vCPUs.", "Together these used 16 vCPU-hours."]}}